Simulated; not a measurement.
{"material": "P6₃/mmc Co(0001) on Pm-3m YbIn(110)", "family": "joints between two conductors", "design": {"substrate": "YbIn", "film": "Co", "fit": 1}, "method": "Our DFT code. r²SCAN+rVV10 with PAW at 480 eV and a dipole correction, on two stoichiometric slabs that meet at one interface, in vacuum. Each slab is about 12 Å thick. The learned potential PET-MAD, with D3, thins the strained film, relaxes each slab's far face, and searches the placings of a few stored endings. It moves a magnetic metal, and some other magnets, only as a whole, and those thin as a usual metal does. For up to three pairs of endings, DFT then relaxes up to 6 Å on each side of the interface, with the rest of the film rigid, and the same atoms of each slab alone. The values are those of the pair with the highest work of separation less the cost of its two cuts, which is the potential's less what the bare slabs gain in DFT. The crystals were relaxed once beforehand in VASP's r²SCAN+rVV10, and PET-MAD ranked their faces.", "check_against_measurements": {"summary": "The works were compared with published values for 30 pairs. The 6 pairs of solid elements, whose values rest on estimated surface energies, were 0.27 J/m² off (root mean square), but the 24 of a metal on a carbide, nitride or boride, mostly measured as liquid drops and then raised by 28% (the median by which the solid metals' calculated surface energies exceed their liquids' measured surface tensions), were 1.3 J/m² too high on average, and their differences hardly beat predicting none (1.15 against 1.26 J/m²). The work functions of 41 faces, nearly all of elements, were 0.31 eV off, and 0.11 eV too low on average. Works between other compounds, and the distance, are unchecked. About a fifth of the library was added after this comparison: most of its magnets, ordered alloys and semimetals, every crystal of over 24 atoms, and those with Pr, Nd or a noble gas.", "properties": {"work of separation": {"bar": "missed, with an error in a change of 1.18 J/m², against a bar of 0.45 and 1.44 for predicting no change", "least_change_taken_as_resolved": "1.45 J/m²"}, "contact potential": {"bar": "missed, with an error in a change of 0.41 eV, against a bar of 0.30 and 0.82 for predicting no change", "least_change_taken_as_resolved": "0.45 eV"}}}, "no_result": "The electrons did not reach self-consistency.", "run_times": ["structure search with the learned potential PET-MAD and D3 (96 atoms): 132 s on 16 vCPUs (AMD EPYC).", "a step, with no result: 21,716 s on 16 vCPUs (Intel Xeon).", "r²SCAN+rVV10 relaxation of a slab in our DFT code (66 atoms): 151 s on 16 vCPUs (Intel Xeon).", "r²SCAN+rVV10 relaxation of a slab in our DFT code (30 atoms): 480 s on 16 vCPUs (Intel Xeon).", "r²SCAN+rVV10 single point of a slab in our DFT code (66 atoms): 189 s on 16 vCPUs (Intel Xeon).", "r²SCAN+rVV10 single point of a slab in our DFT code (30 atoms): 240 s on 16 vCPUs (Intel Xeon)."]}